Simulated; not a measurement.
{"formula": "V2O5", "space_group": "C2/m", "property": "orbital make-up of the electronic states", "method": {"name": "r²SCAN, with Löwdin's projections of the states", "program": "our DFT code", "known_error": "In our tests on 61 crystals, our DFT code and VASP agreed within 0.05 eV on a centre and 1 point on a share nine times in ten, but another choice of orbitals often changes a share by 10 to 60% of itself, and typically moves a centre by 0.1 eV, or by 0.3 for an early metal's d and 0.7 for a metal's p."}, "notes": ["Our DFT code projects the states on free atoms' orbitals, made orthogonal by Löwdin's method, and our own script averages over energy, so counts and shares are approximate.", "A shell's centre is the mean energy of the middle 80% of its filled states, over all its element's atoms, and its marks are the means around their 10% and 90% points. Its count includes its share of the bonds, so a formally empty shell has one too.", "What a shell has below the lowest energy that is counted, as in the 2s bands of N, O and F, is left out, so its count can be short.", "Energies are from the valence-band top, and states are counted down to −12 eV. A shell may have gaps between its marks, so its centre is a mean and needn't be a level. Weight in a distant band can pull a mark far out, and the centre too.", "The shares of the highest filled and the lowest empty state are means over any states that are degenerate with them. Those within 0.3 eV can differ, since a flatter band nearby can outweigh that state.", "The rest of the states lies in shells that aren't named, such as most elements' outer s, or in no orbital, as between the atoms. Most metals' empty p shells aren't projected on, so their neighbours' counts and shares take in part of that weight.", "The remaining notes are on the crystal's structure and ground state.", "In our tests on thirteen oxides of pentavalent V, the gap in r²SCAN was from 13% narrower than the measured one to 30% wider, and more often wider."], "caution": "The crystal's structure or ground state is in some doubt; see the notes after the results.", "values": {"filled_shells": {"V 3d": {"electrons_per_atom": 2.9, "centre_eV": -3.25, "lower_mark_eV": -4.8, "upper_mark_eV": -1.7}, "O 2p": {"electrons_per_atom": 4.7, "centre_eV": -2.34, "lower_mark_eV": -4.5, "upper_mark_eV": -0.5}}, "shares_within_0.3_eV_of_the_valence_band_top_percent": {"O 2p": 98, "V 3d": 1, "the rest": 1}, "shares_within_0.3_eV_of_the_conduction_band_bottom_percent": {"V 3d": 89, "O 2p": 10, "the rest": 1}, "shares_of_the_highest_filled_state_percent": {"O 2p": 98, "V 3d": 1, "the rest": 1}, "shares_of_the_lowest_empty_state_percent": {"V 3d": 95, "O 2p": 5}}, "structure": {"cell": {"a": 11.46, "b": 3.545, "c": 4.395, "beta": 90.1}, "sites": [["V", "4i", 0.1483, 0, 0.1108], ["O", "2a", 0, 0, 0], ["O", "4i", 0.1456, 0, 0.4688], ["O", "4i", 0.3186, 0, -0.0035]], "relaxed_in": "r²SCAN", "starting_structure": "a calculated one from the Open Quantum Materials Database"}, "ground_state": {"method": "r²SCAN", "program": "our DFT code", "energy_above_hull_meV_per_atom": 13, "magnetic_order": "none"}, "notes_on_the_results": {"notes": ["The remaining notes are on the crystal's structure and ground state.", "The crystal lies 13 meV per atom above another structure of this formula, one from our own calculations in space group P4/n."]}, "run_times": {"this_property": ["Our DFT code, r²SCAN single point with density of states (7 atoms, 384 k-points, 3,328-point k-mesh for the density of states): 9 s on 16 vCPUs (AMD EPYC)."]}}